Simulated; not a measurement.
{"what": "Modifying a surface, as before an etch: added Cl, on bare GaAs(110)", "coverage": "12 Cl atoms in the cell, which is 8.9 per nm², or 2 for each (1×1) cell of the unreconstructed face", "series": "The coverage changes, through 2, 4, 6, 8, 12, 16, 18 and 24 in the cell.", "method": "Plane-wave PAW DFT in our DFT code, with a smooth cutoff centred on 570 eV, a Γ-centred 3×3 mesh, a dipole correction, and Gaussian smearing of 0.02 eV, extrapolated to zero. Slabs and gases were relaxed in r²SCAN+rVV10. RPBE, rev-vdW-DF2 and HSE06 are single points on the r²SCAN+rVV10 structures and lattice, and of those only rev-vdW-DF2 has dispersion. The cell keeps the untreated lattice, so a modified layer can be strained. Energies have no zero-point, thermal or spin–orbit terms, and none is a barrier. Each slab's energy had a search for lower electronic states, spin-polarised ones included (a lighter one in HSE06). Each gas is the lowest of a few shapes, in each functional's own lowest spin, which needn't be the measured ground state.", "starting_surface": "Ga₃₀As₃₀, over 135.3 Å². The slab was cut from the bulk crystal, with 5 atomic layers and a bare, relaxed back. The lowest 2 are held.", "search": "Basin hopping with short anneals, on the learned potentials PET-MAD-XS and PET-MAD-S (1.6), which have no spin, tried 14,974 structures, with the added atoms on the surface, in its bonds and beneath it. From the lowest, 400 more were tried on another learned potential. The lowest structures on like materials, at a lower coverage (repeated at other sites), at a neighbouring coverage (after a further search) and with other added elements were also tried here, first on a learned potential. The structure shown was missed by this coverage's own search, and found by a further search from a neighbouring coverage's lowest. The surface's own atoms could move, but none was added or lost. A structure didn't count if a molecule had come off, if two like added atoms had bonded, if one lay among the held atoms, or if it stood over 6 Å above the starting top. DFT calculated 23 of them and relaxed 11, with PET-MAD-S choosing the optimiser's steps. The lowest in this cell needn't be the real surface's form, nor one that it can reach.", "known_errors": "This kind's check against measurements passed for structures, and missed for energies and levels. In r²SCAN+rVV10, 25 bond lengths of adatoms on metals, Si and Ge were off by a mean 1.3% (0.03 Å), and the commonest site was right in all 30 layers, though for I on Ni(100) the lowest structure was a rebuilt one, and not the measured overlayer. It overbound H, O, Cl and I on metals by a mean 12% of the bond to the free atom (0.41 eV in 14 cases, against a mark of 8%), and by 28% in the four with a halogen. On those 14, rev-vdW-DF2 erred by 12% and RPBE by 5%. They take the lowest calculated coverage, which can be below the measured one. In r²SCAN+rVV10, eight changes of a work function, ionisation energy or electron affinity were off by a mean 38% (0.51 eV, against a mark of 25%), and 11 of 12 measured signs were right. The largest error was 87% (2.6 eV), for O on diamond, where the search found a rebuilt layer that the real surface needn't have. No binding energy was checked on a semiconductor. Against nine measured enthalpies of reactions among main-group gases, the bare electronic energies were off by a mean 2% (0.16 eV) in r²SCAN+rVV10, 8% in RPBE, 5% in rev-vdW-DF2 and 2% in HSE06. Against four of tungsten's fluorides, which also lack spin–orbit coupling, r²SCAN+rVV10 overbound by a mean 7% (0.9 eV). Removal energies haven't been checked against measurements, and aren't etch rates. They can jump by several eV between coverages, with how well the hole heals. Of about 1,600 whose remaining atoms another calculation also reached, a fifth were over 10% lower with the rest in its lowest known form. RPBE's removal energies can be far below the others'. In one test each on Si, TiN and HfO₂, relaxing the slabs in RPBE at its own volume raised them by 1, 5 and 19% (up to 0.65 eV), which closed under a fifth of that difference. A second search, twice as hard and from another seed, ended over 0.05 eV a cell above or below the first in 3 of 78 plain overlayers, and in 33 of 76 rebuilt layers. Those 33 differed by a median 3% of the mean reaction energy (0.04 eV), and four by over 10%. On the same structures and one k-point, VASP differed from our DFT code by a mean 0.7% in both 173 reaction energies (0.01 eV) and 100 removal energies (0.03 eV). Lower structures can still have been missed. A rebuilt layer's shift of levels depends on the structure that its search ended in, which all the methods share. In 76 such layers a second search moved it by a mean 22% (0.24 eV) in r²SCAN+rVV10, and by up to 2 eV, with a change of sign. It moved 78 plain overlayers' shifts by a mean 4%, and seven of those by 0.05 to 0.5 eV.", "lowest_structure_in_r²SCAN+rVV10": "Back bonds broken in the cell: 14. Added atoms that lie beneath a neighbour: 2. Atoms other than H, N, O, S and halogens that lie over 1.2 Å from the starting places that they best match: 4 As (up to 7.3 Å; 4 lifted by over 1.5 Å, and at most 3.4) and 2 Ga (up to 7.0 Å; 2 lifted by over 1.5 Å, and at most 3.5). New bonds among the surface's own atoms: 3 As–Ga and 5 As–As.", "reaction_energies_eV (negative is downhill)": [{"reaction": "1/2 Cl₂(g) → Cl(surface)", "mean_from_the_starting_surface": {"r²SCAN+rVV10": -1.8, "RPBE": -1.42, "rev-vdW-DF2": -1.65, "HSE06": -1.6}, "methods_on_its_sign": "they agree", "mean_from_8_to_12_in_the_cell": {"r²SCAN+rVV10": -1.38, "RPBE": -1.18, "rev-vdW-DF2": -1.28, "HSE06": -1.25}}, {"reaction": "Cl(g) → Cl(surface)", "mean_from_the_starting_surface": {"r²SCAN+rVV10": -3.11, "RPBE": -2.72, "rev-vdW-DF2": -3.06, "HSE06": -2.9}, "methods_on_its_sign": "they agree"}, {"reaction": "HCl(g) → Cl(surface) + 1/2 H₂(g)", "mean_from_the_starting_surface": {"r²SCAN+rVV10": -0.84, "RPBE": -0.52, "rev-vdW-DF2": -0.79, "HSE06": -0.62}, "methods_on_its_sign": "they agree"}], "taking_off_an_atom": {"about": "The energy to take one atom of the surface into the gas, alone or with ligands from within 5 Å. PET-MAD-S ranked up to 12 unlike atoms that have enough within that reach, mostly with only their own and the nearest others, and DFT relaxed what the easiest of those left behind. That had no further search, so each value is an upper bound on its reaction's energy in this cell. A lone atom was taken from a modified site. Bonds and moves are net changes, since a like atom can drop into the hole. Only these products were tried.", "from_this_surface": [{"leaves_as": "GaCl₃(g)", "its_unpaired_electrons_in_r²SCAN+rVV10": 0, "energy_eV": {"r²SCAN+rVV10": 0.75, "RPBE": -0.06, "rev-vdW-DF2": 0.69, "HSE06": 0.21}, "methods_on_the_sign": "they disagree, though the two with dispersion agree", "bonds_cut": {"Ga–Cl": 1}, "its_ligands": "It had 3 of its 3 ligands already.", "atoms_tried": 4, "largest_move_of_the_rest_Å": 0.13}, {"leaves_as": "AsCl₃(g)", "its_unpaired_electrons_in_r²SCAN+rVV10": 0, "energy_eV": {"r²SCAN+rVV10": 2.94, "RPBE": 1.64, "rev-vdW-DF2": 2.54, "HSE06": 2.33}, "methods_on_the_sign": "they agree", "bonds_cut": {"As–As": 2, "Ga–Cl": 3}, "net_bonds_gained_by_the_rest": {"Ga–Ga": 1, "Ga–Cl": 1}, "its_ligands": "It had 1 of its 3 ligands, and took 2 from other atoms.", "atoms_tried": 4, "largest_move_of_the_rest_Å": 2.48}, {"leaves_as": "GaCl(g)", "its_unpaired_electrons_in_r²SCAN+rVV10": 0, "energy_eV": {"r²SCAN+rVV10": 2.65, "RPBE": 1.34, "rev-vdW-DF2": 1.96, "HSE06": 2.19}, "methods_on_the_sign": "they agree", "bonds_cut": {"As–Ga": 2, "Ga–Cl": 1}, "net_bonds_gained_by_the_rest": {"As–As": 1}, "its_ligands": "It had 1 of its 1 ligand already.", "atoms_tried": 4, "largest_move_of_the_rest_Å": 1.77}], "from_the_starting_surface": [{"leaves_as": "Ga(g)", "its_unpaired_electrons_in_r²SCAN+rVV10": 1, "energy_eV": {"r²SCAN+rVV10": 5.01, "RPBE": 3.89, "rev-vdW-DF2": 4.36, "HSE06": 4.7}, "methods_on_the_sign": "they agree", "bonds_cut": {"As–Ga": 3}, "net_bonds_gained_by_the_rest": {"As–As": 1}, "atoms_tried": 2, "largest_move_of_the_rest_Å": 1.27}]}, "the_modified_layer": {"about": "All in r²SCAN+rVV10, as means over each group. For the surface's own atoms, two numbers are the values before and after the modification. Bonds are judged by distance. A back bond joins two of the starting surface's atoms, other than H and terminal groups, and counts as broken once it's 25% longer or another atom has gone into it. ICOHP (more negative for a stronger covalent bond, and not a bond energy) and the bond order ICOBI come from our DFT code's own, still provisional projection, and compare only between bonds of the same elements. Bader's charges are left out where their basins are in doubt. Löwdin's depend on the projection, and show only trends.", "added_atoms": [{"atoms": "5 Cl, bonded to 2 Ga", "height_over_those_Å": 0.9, "Bader_charge_e": -0.6, "Löwdin_charge_e": -0.13, "Cl–Ga": {"length_Å": 2.384, "range_Å": [2.26, 2.52], "ICOHP_eV": -4.22, "ICOBI": 0.57}}, {"atoms": "4 Cl, bonded to 1 Ga", "height_over_those_Å": 1.4, "Bader_charge_e": -0.57, "Löwdin_charge_e": -0.24, "Cl–Ga": {"length_Å": 2.133, "ICOHP_eV": -6.99, "ICOBI": 0.94}}, {"atoms": "1 Cl, bonded to 1 Ga, with at least one of those over 0.6 Å above it", "height_over_those_Å": -1.21, "Bader_charge_e": -0.6, "Löwdin_charge_e": -0.28, "Cl–Ga": {"length_Å": 2.147, "ICOHP_eV": -6.69, "ICOBI": 0.88}}, {"atoms": "1 Cl, bonded to 2 Ga, with at least one of those over 0.6 Å above it", "height_over_those_Å": 0.29, "Bader_charge_e": -0.6, "Löwdin_charge_e": -0.14, "Cl–Ga": {"length_Å": 2.373, "range_Å": [2.24, 2.51], "ICOHP_eV": -4.31, "ICOBI": 0.56}}, {"atoms": "1 Cl, bonded to 1 As", "height_over_those_Å": 1.8, "Bader_charge_e": -0.46, "Löwdin_charge_e": -0.2, "Cl–As": {"length_Å": 2.195, "ICOHP_eV": -5.4, "ICOBI": 0.88}}], "lowest_and_highest_added_atom_over_the_starting_top_Å": [-0.49, 4.61], "mean_distance_to_the_nearest_like_added_atom_Å": {"Cl": 3.51}, "the_surface's_atoms": [{"atoms": "1 lifted As, bonded to 1 Cl of the added atoms", "rise_Å": 2.81, "Bader_charge_e": [-0.63, 0.54], "change_of_Löwdin_charge_e": 0.54, "back_bonds_an_atom": {"before": 3.0, "kept": 0.0, "broken": 3.0, "new": {"As": 2.0}}}, {"atoms": "5 Ga, bonded to 1 Cl of the added atoms", "rise_Å": -0.1, "Bader_charge_e": [0.72, 0.86], "change_of_Löwdin_charge_e": 0.1, "back_bonds_an_atom": {"before": 3.8, "kept": 2.8, "broken": 1.0, "new": {"As": 0.2}}, "kept_back_bonds": {"to": "As", "length_Å": [2.454, 2.436], "ICOHP_eV": [-4.97, -5.13], "ICOBI": [0.804, 0.841]}}, {"atoms": "3 Ga, bonded to 2 Cl of the added atoms", "rise_Å": 0.26, "Bader_charge_e": [0.68, 1.15], "change_of_Löwdin_charge_e": 0.14, "back_bonds_an_atom": {"before": 3.0, "kept": 2.0, "broken": 1.0}, "kept_back_bonds": {"to": "As", "length_Å": [2.415, 2.421], "ICOHP_eV": [-5.4, -5.17], "ICOBI": [0.914, 0.823]}}, {"atoms": "1 lifted Ga, bonded to 2 Cl of the added atoms", "rise_Å": 2.31, "Bader_charge_e": [0.68, 1.09], "change_of_Löwdin_charge_e": 0.13, "back_bonds_an_atom": {"before": 3.0, "kept": 0.0, "broken": 3.0, "new": {"As": 2.0}}}, {"atoms": "1 lifted Ga, bonded to 4 Cl of the added atoms", "rise_Å": 3.52, "Bader_charge_e": [0.68, 1.64], "change_of_Löwdin_charge_e": 0.46, "back_bonds_an_atom": {"before": 3.0, "kept": 0.0, "broken": 3.0}}], "broken_back_bonds_in_the_cell": 14}, "levels_eV": {"about": "The edges are the highest filled and lowest empty levels on the mesh, from the vacuum over the top face. The whole slab's are often states of its untreated back, so the upper half's take only levels with a third or more of their weight above about the starting slab's middle, and can jump by 1 eV or more as a level crosses that share. They are a thin slab's, which may be surface states, and aren't the bulk's ionisation energy or electron affinity.", "edges": {"r²SCAN+rVV10": {"before": {"whole_slab": [-5.17, -4.08], "upper_half": [-5.17, -4.08]}, "after": {"whole_slab": [-6.56, -5.21], "upper_half": [-6.98, -5.01]}}, "HSE06": {"before": {"whole_slab": [-5.33, -3.91], "upper_half": [-5.33, -3.91]}, "after": {"whole_slab": [-6.81, -5.1], "upper_half": [-7.24, -4.85]}}}, "rise_of_the_vacuum_level_over_the_held_atoms'_potential": {"r²SCAN+rVV10": 1.32, "RPBE": 1.35, "rev-vdW-DF2": 1.3, "HSE06": 1.41}}, "other_structures": {"others_that_r²SCAN+rVV10_relaxed_to_within_0.01_to_0.2_eV_a_cell": 3, "some_with_other_sites_or_bonds (which needn't be the next lowest)": [{"r²SCAN+rVV10_energy_above_this_one_eV_a_cell": 0.04, "added_atoms": "6 Cl bonded to 1 Ga; 4 Cl bonded to 2 Ga; 1 Cl bonded to 1 As; 1 Cl bonded to 3 Ga, with at least one of those over 0.6 Å above it. Broken bonds of the surface's own: 13. New ones: 7."}, {"r²SCAN+rVV10_energy_above_this_one_eV_a_cell": 0.11, "added_atoms": "8 Cl bonded to 1 Ga; 2 Cl bonded to 2 Ga, with at least one of those over 0.6 Å above it; 1 Cl bonded to 1 As; 1 Cl bonded to 1 Ga, with at least one of those over 0.6 Å above it. Broken bonds of the surface's own: 8. New ones: 5."}, {"r²SCAN+rVV10_energy_above_this_one_eV_a_cell": 0.95, "added_atoms": "5 Cl bonded to 1 Ga; 5 Cl bonded to 2 Ga; 1 Cl bonded to 1 As; 1 Cl bonded to 1 As, with at least one of those over 0.6 Å above it. Broken bonds of the surface's own: 13. New ones: 7."}]}, "structure": {"about": "Relaxed in r²SCAN+rVV10, in Cartesian Å, and without its 36 deepest atoms.", "cell": [[11.98, 0.0, 0.0], [0.0, 11.295, 0.0], [0.0, 0.0, 28.0]], "added": ["Cl 7.94 3.32 15.07", "Cl 2.34 3.82 14.97", "Cl 5.43 7.70 13.88", "Cl 1.24 6.97 13.43", "Cl 8.32 5.19 12.14", "Cl 0.15 3.78 12.09", "Cl 3.66 4.72 11.96", "Cl 3.97 10.03 11.84", "Cl 2.25 1.42 10.06", "Cl 9.78 1.40 10.01", "Cl 2.11 7.17 9.98", "Cl 9.83 7.24 9.97"], "others": ["As 6.91 0.22 13.84", "Ga 1.54 4.87 13.31", "As 8.33 2.13 13.27", "As 5.95 2.14 12.59", "As 8.10 10.01 12.30", "Ga 6.08 8.69 12.10", "As 6.08 1.43 10.24", "Ga 7.94 11.15 10.19", "As 5.94 7.21 10.15", "Ga 7.96 5.83 10.13", "Ga 3.96 5.82 10.04", "Ga 4.11 0.04 9.99", "As 11.98 4.35 8.59", "As 11.97 10.02 8.53", "As 8.05 4.27 8.27", "Ga 6.01 2.92 8.26", "As 3.95 4.23 8.22", "As 8.02 9.87 8.14", "Ga 10.10 2.89 8.14", "Ga 1.87 2.90 8.11", "As 3.96 9.86 8.11", "Ga 5.99 8.51 8.11", "Ga 10.10 8.58 8.03", "Ga 1.85 8.58 8.02"]}, "run_times": ["r²SCAN+rVV10 relaxation of the starting surface in our DFT code, with other functionals' single points (60 atoms): 781 s on 16 vCPUs (AMD EPYC).", "r²SCAN+rVV10 relaxations of a gas in our DFT code, with other functionals' single points, 8 runs (1 to 4 atoms): 29 to 657 s each on 8 vCPUs (AMD EPYC).", "relaxations with the treatment undone, on the learned potential PET-MAD-S (1.6): 41 s on 16 vCPUs (AMD EPYC 9755).", "r²SCAN+rVV10 relaxations of the surfaces that products leave behind, in our DFT code, with other functionals' single points (59 atoms): 2,454 s on 16 vCPUs (AMD EPYC).", "HSE06 single points in our DFT code, from r²SCAN+rVV10's states (60 atoms): 89 s on one H200.", "basin hopping on the learned potentials PET-MAD-XS and PET-MAD-S (1.6), 5 runs (72 atoms): 1,127 to 3,401 s each on 16 vCPUs (AMD EPYC, Intel Xeon).", "random changes to structures, with no calculation, 2 runs: 4 to 6 s each on 4 vCPUs (AMD EPYC).", "relaxations with a learned potential, and not DFT, 6 runs (72 atoms): 1 to 50 s each on one shared H100.", "r²SCAN+rVV10 relaxations of a coverage's candidates in our DFT code, with other functionals' single points, 3 runs (72 atoms): 1,847 to 2,831 s each on 16 vCPUs (AMD EPYC, AMD EPYC 9755, Intel Xeon 6975P-C).", "r²SCAN+rVV10 relaxations of the surfaces that products leave behind, in our DFT code, with other functionals' single points (68 atoms): 4,768 s on 32 vCPUs (AMD EPYC 9755).", "HSE06 single points in our DFT code, from r²SCAN+rVV10's states (72 atoms): 181 s on one H100."]}